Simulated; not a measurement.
{"formula": "KNaWCl6", "space_group": "P-31c", "property": "magnetic ground state among collinear orders", "method": {"name": "r²SCAN+U+rVV10 (U = 3 eV on W)", "program": "dft", "known_error": "On oxides and halides with a U in our tests, it told rightly whether a magnet has a net moment or is an antiferromagnet in 158 of 184, missed measured ordered moments by 0.3 μB on average, and gave an order to 10 of 11 that really have none. Its competing phases and elements may have used any of our builds. Put on one zero, their energies agreed within 0.13 meV per atom in nine of ten, but about one magnetic run in fifty ended in another state."}, "notes": ["The moments are spins alone, and a site's is that within a sphere whose radius is about 0.4 of its atom's shortest bond. That holds only a third to three quarters of a 4d or 5d ion's spin.", "The values with spin–orbit coupling rest on a further run, with no atom moved and the spins started along c. All the others leave it out.", "The magnetic orders were compared without spin–orbit coupling, which is strong on W, and can change which is lowest."], "caution": "Some of these results are doubtful; see the notes after them.", "structure": {"cell": {"a": 6.817, "c": 12.649}, "sites": [["K", "2b", 0, 0, 0], ["Na", "2c", "1/3", "2/3", 0.25], ["W", "2d", "2/3", "1/3", 0.25], ["Cl", "12i", 0.0407, 0.3858, 0.6398]], "relaxed_in": "r²SCAN+U+rVV10 (U = 3 eV on W)", "starting_structure": "a calculated one from the Alexandria database"}, "values": {"magnetic_order": "ferromagnetic", "kind_of_order_is_decided_in_this_method": false, "net_moment_μB_per_formula_unit": 2.0, "magnetisation_T": 0.092, "site_moments_μB": {"W": 1.28}, "with_spin_orbit": {"sizes_of_spin_moments_μB": {"W": 1.23}, "net_spin_moment_μB_per_formula_unit": 1.94}, "without_it_on_the_same_k_points": {"sizes_of_spin_moments_μB": {"W": 1.28}, "net_spin_moment_μB_per_formula_unit": 2.0}, "list_of_orders": [{"order": "spins opposed in 2/3 of the W–W pairs at 6.82 Å and 1/3 at 7.45 Å", "energy_meV_per_magnetic_atom": -0.2}, {"order": "spins opposed in 2/3 of the W–W pairs at 6.82 Å and half at 7.45 Å", "energy_meV_per_magnetic_atom": -0.1}, {"order": "spins opposed in 2/3 of the W–W pairs at 6.82 Å and 2/3 at 7.45 Å", "energy_meV_per_magnetic_atom": 0.0}, {"order": "parallel spins", "energy_meV_per_magnetic_atom": 0}]}, "ground_state": {"method": "r²SCAN+U+rVV10", "program": "dft", "energy_above_hull_meV_per_atom": 38}, "notes_on_the_results": {"notes": ["By their coarse meshes of k-points, the list's energies can be several meV off.", "The lowest orders that were compared lie within 1 meV per magnetic atom of each other, so in this method the crystal would order only below about 10 K, if at all, unless other pairs of spins couple more strongly.", "The magnetic order is undecided, since the lowest states are too close to rank with confidence. One of them has opposed spins and no net moment, and the values are for another.", "No state is clearly lower than this one, of those found from seven collinear starts. The list's distances and energies, per W, are from rougher runs with fewer k-points, on the structure relaxed from parallel spins. With the full k-points, and relaxed only where that promised a gain, the best other state lies 0.2 meV per W lower. That is so slight that parallel spins are shown by convention. The gap depends on the order: in r²SCAN+U+rVV10 and on the same k-points, another state, with opposed spins and no net moment, has a gap that is 0.20 eV wider. The list leaves out further states, from +0.2 up.", "The electrons with a U may settle in several states, and this is the lowest that a search found in this cell.", "The gap in r²SCAN+U+rVV10 may be too narrow, but a U on Mo or W can also open a gap in a crystal that is really a metal."]}}